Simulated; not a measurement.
{"formula": "La3RhSn5", "space_group": "P-62m", "property": "relaxed structure and formation energy", "method": {"name": "r²SCAN", "program": "dft", "known_error": "On alloys and other crystals with few anions or none in our tests, it missed measured formation enthalpies by 0.05 eV per atom and volumes by 1.5% on average. Its competing phases and elements may have used any of our builds. Put on one zero, their energies agreed within 0.13 meV per atom in nine of ten, but about one magnetic run in fifty ended in another state."}, "notes": ["A learned potential took the relaxation's first steps, and DFT finished it. No distortion of lower symmetry was looked for, except any that an order of spins or orbitals brings, so the crystal may be unstable against one.", "The values with spin–orbit coupling rest on a further run, with no atom moved. All the others leave it out.", "The hull is built from a list of measured and predicted phases of these elements, in the same method. Most of those were relaxed by a learned potential and then loosely by DFT, which in a few left the potential's cell as it was.", "In our tests the cohesive energies of 22 transition metals missed by 0.4 eV per atom on average, and a compound carries its elements' errors in proportion.", "The states at the Fermi level are averaged over about 0.1 eV.", "A label such as Sn1 counts that element's sites, in the structure's order.", "The formation energy is relative to double hcp La, fcc Rh and grey Sn.", "Our list of phases has no other structure of this formula, so none was compared.", "r²SCAN puts grey tin, the reference for Sn, about 0.1 eV per atom too far below white tin, the metal (against the real difference in Mehl et al., arXiv:2010.07168). So a metal's formation energy can be about 0.1 eV too high for each Sn atom, as our fit to measured intermetallics also finds, with a wide scatter. That changes its energy above the hull only where elemental Sn is a competing phase."], "values": {"formation_energy_eV_per_atom": -0.77, "energy_above_hull_meV_per_atom": 70, "cohesive_energy_eV_per_atom": 4.5, "band_gap_eV": 0.0, "states_at_fermi_level_per_eV_per_atom": 0.73, "unenhanced_sommerfeld_coefficient_mJ_per_K2_per_mol_of_atoms": 1.73, "density_g_per_cm3": 7.47, "volume_Å3_per_atom": 27.51, "magnetic_order": "none", "formation_energy_with_spin_orbit_eV_per_atom": -0.771, "band_gap_with_spin_orbit_eV": 0.0, "states_at_fermi_level_with_spin_orbit_per_eV_per_atom": 0.74, "dimensions_of_bonding": 3, "is_polar": false, "nearest_neighbours_Å": {"Rh–Sn": 2.91, "La–Rh": 3.03, "Sn–Sn": 3.13}, "neighbours": {"La": "1 Rh at 3.03 Å and 10 Sn (4 at 3.36, 4 at 3.49 and 2 at 3.83 Å)", "Rh": "6 Sn at 2.91 Å and 3 La at 3.03 Å", "Sn1": "3 Sn at 3.14 Å and 6 La at 3.36 Å", "Sn2": "2 Rh at 2.91 Å, 4 Sn (2 at 3.13 and 2 at 3.14 Å) and 6 La (4 at 3.49 and 2 at 3.83 Å)"}, "lowest_mixture_of_other_formulas": [{"formula": "La2Sn3", "space_group": "P-1", "share_of_atoms": 0.556, "formation_energy_eV_per_atom": -0.837, "structure_is_from": "the Materials Project"}, {"formula": "LaRhSn2", "space_group": "Cmcm", "share_of_atoms": 0.444, "formation_energy_eV_per_atom": -0.844, "structure_is_from": "the Materials Project"}], "energy_above_that_mixture_meV_per_atom": 70}, "structure": {"cell": {"a": 7.927, "c": 4.55}, "sites": [["La", "3f", 0.3825, 0, 0], ["Rh", "1a", 0, 0, 0], ["Sn", "2d", "1/3", "2/3", 0.5], ["Sn", "3g", 0.7719, 0, 0.5]], "relaxed_in": "r²SCAN", "before_relaxation": {"source": "a calculated one from the Alexandria database", "space_group": "P-62m", "cell": {"a": 7.94, "c": 4.55}, "sites": [["La", "3f", 0.3834, 0, 0], ["Rh", "1a", 0, 0, 0], ["Sn", "2d", "1/3", "2/3", 0.5], ["Sn", "3g", 0.7694, 0, 0.5]]}}, "notes_on_the_results": {"notes": ["No lower state came from starting with parallel or opposed spins."]}, "run_times": {"relaxation_and_ground_state": ["The learned potential PET-MAD, first guess at the structure, which DFT may not use (9 atoms): 14 s on 4 vCPUs (AMD EPYC).", "r²SCAN single point, 10 runs (9 atoms): from 11 s (200 k-points, light settings) to 58 s (200 k-points, spin-polarised, light settings) on 4 vCPUs (AMD EPYC), summing to 4.5 min.", "r²SCAN single point, 7 runs (18 atoms, spin-polarised, light settings): from 11 s (100 k-points) to 29 s (180 k-points) on 16 vCPUs (AMD EPYC), summing to 2.4 min.", "r²SCAN relaxation (9 atoms, 200 k-points, 5 steps): 32 s on 4 vCPUs (AMD EPYC).", "r²SCAN single point with band energies (9 atoms, 225 k-points, bands at 116 k-points): 14 s on 16 vCPUs (AMD EPYC).", "r²SCAN single point with density of states (9 atoms, 112 k-points, 896-point k-mesh for the density of states): 28 s on 4 vCPUs (AMD EPYC).", "r²SCAN+SOC single point with density of states (9 atoms, 112 k-points, 896-point k-mesh for the density of states): 36 s on 16 vCPUs (AMD EPYC).", "Together these used 75 vCPU-minutes."]}}